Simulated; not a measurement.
{"formula": "Ca2FeO4", "space_group": "I4/mmm", "property": "plasma frequency and Fermi velocity", "method": {"name": "r²SCAN+U (U = 2.5 eV on Fe)", "program": "The DFT code and BoltzTraP2 26.3.1", "known_error": "In our tests on 28 metals, its plasma frequencies missed the measured ones by 13% in the median and were mostly too high, most of all in the magnets Fe and FeSn, at 1.7 and 2.6 times the measured."}, "notes": ["BoltzTraP2 interpolated the bands from 556 irreducible k-points. The sums over the Fermi surface are at 300 K, without spin–orbit coupling. The plasma frequency is Drude's, unscreened. All electrons are taken to have one mean free path λ, which isn't calculated. Correlations that make electrons heavier are left out.", "These figures depend on the U, and this method can leave a real Mott insulator metallic.", "These are the figures of the magnetic order that is given, and can change much with that order.", "The remaining notes are on the crystal's structure and ground state.", "r²SCAN+U can choose the wrong magnetic order, or give one to a crystal that really has none."], "caution": "The crystal's structure or ground state is in some doubt; see the notes after the results.", "values": {"plasma_frequency_eV": 2.57, "rms_fermi_velocity_1e5_m_per_s": 5.93, "resistivity_times_mean_free_path_1e-16_ohm_m2": 44.8, "lowest_plasma_frequency_eV": 0.83, "highest_plasma_frequency_eV": 3.09, "resistivity_times_mean_free_path_along_best_axis_1e-16_ohm_m2": 31.1, "resistivity_times_mean_free_path_along_worst_axis_1e-16_ohm_m2": 366, "spin_polarisation_of_current_percent": 100}, "structure": {"cell": {"a": 3.759, "c": 11.759}, "sites": [["Ca", "4e", 0, 0, 0.3563], ["Fe", "2a", 0, 0, 0], ["O", "4c", 0, 0.5, 0], ["O", "4e", 0, 0, 0.1643]], "relaxed_in": "r²SCAN+U (U = 2.5 eV on Fe)", "starting_structure": "a calculated one from the Alexandria database"}, "ground_state": {"method": "r²SCAN+U", "program": "dft", "energy_above_hull_meV_per_atom": 6, "magnetic_order": "ferromagnetic"}, "notes_on_the_results": {"notes": ["The plasma frequency is 3.09 eV in the ab plane and 0.83 along c, with a root mean square of 2.57.", "The resistivity times λ is 31.1 × 10⁻¹⁶ Ω m² in the ab plane and 366 along c, with a harmonic mean of 44.8.", "The mean plasma frequency is 2.57 eV for the majority spin and 0.00 eV for the minority spin, which add in squares. In these sums the two spins have 0.09 and 0.00 states per eV and atom. With one relaxation time, the current's spin polarisation is 100%, in favour of the majority spin.", "The remaining notes are on the crystal's structure and ground state.", "Another structure of this formula, one built by analogy in space group Pbca, lies 5 meV per atom below the crystal.", "The Fe ions lie on a symmetry axis and, by a rough count from the net moment, may have their d level partly filled, and no run started from a Jahn–Teller distortion that alternates from ion to ion. So r²SCAN+U could have missed a gap that needs such a distortion, or an order of the orbitals or charges.", "The crystal comes out as a metal with its U, which suits insulators: a U favours moments, and an order of charges or orbitals that would open a gap can be missed."]}, "run_times": {"this_property": ["r²SCAN+U single point with band energies, 5 runs (7 atoms, 2,304 k-points, spin-polarised): from 12 s (bands at 244 k-points) to 18 s (bands at 89 k-points) on 16 vCPUs, summing to 73 s.", "BoltzTraP2, band interpolation and Boltzmann transport, 3 runs (7 atoms, 3 bands): from 6 s (89 irreducible k-points) to 6 s (556 irreducible k-points) on 4 vCPUs (AMD EPYC), summing to 18 s.", "Together these used 21 vCPU-minutes."]}}